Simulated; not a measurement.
{"formula": "AgMoO2(PO4)", "space_group": "P2_1/c", "property": "point defect", "of": {"defect": "N on O's site", "site": ["O", "4e", 0.0373, 0.1644, 0.7556]}, "method": {"name": "HSE06 supercell at one k-point, with the atoms held where r²SCAN left them after a search in PBEsol, and corrected for its size, with a higher spin's energy counted from its closed shell's by a second code", "program": "VASP 6.6.1, with our DFT code for the band gap and the permittivities, our DFT code for the energy of a higher spin against its closed shell, and pydefect 0.10.1 for the correction", "known_error": "Only two deep acceptors' levels were checked, which were 0.06 and 0.13 eV deeper than measured. None of those checks against measurement had a state whose energy was counted from its closed shell's by a second code, as one is here."}, "notes": ["Charges from +1 to −1 were calculated, in a supercell of 144 atoms whose images lie 12.7 Å apart. There, at one mean-value k-point, away from Γ, VASP relaxed twelve defect structures with PBEsol, and then, with r²SCAN, the best at each charge that the defect held. A relaxation stops, often at its first step in the second functional, once it is predicted to gain under 4 meV more in the first or 8 meV in the second, and that gain is counted. One that runs out of steps may have up to 50 meV left. The size correction (after Kumagai and Oba) uses a static permittivity of 12.9 to 18.3 by axis. Of three sites it is on the one that is lowest at a charge of −1, by 0.36 and 0.36 eV in PBEsol. Its other charges were started only there, and on another site its levels may differ. Of the twelve sites that O has, only three were calculated.", "In such a compound of Mo, HSE06's gap may be too wide as well as too narrow, and the levels' depths err with it.", "The remaining notes are on the crystal's structure and ground state.", "r²SCAN puts Cu's and Ag's filled d levels too high, so such a compound's gap is typically 0.8 to 1.5 eV too narrow, and can close."], "caution": "Some of these results are doubtful; see the notes after them.", "structure": {"cell": {"a": 6.346, "b": 11.924, "c": 13.408, "beta": 115.66}, "sites": [["Ag", "4e", 0.0829, 0.213, 0.1255], ["Ag", "4e", 0.3725, 0.7019, 0.8587], ["Mo", "4e", 0.1438, 0.1014, 0.8851], ["Mo", "4e", 0.3759, 0.6019, 0.1311], ["P", "4e", 0.1897, 0.1129, 0.4356], ["P", "4e", 0.3663, 0.5414, 0.6233], ["O", "4e", 0.0373, 0.1644, 0.7556], ["O", "4e", 0.0626, 0.5683, 0.1208], ["O", "4e", 0.1072, 0.9613, 0.8581], ["O", "4e", 0.1492, 0.6164, 0.5959], ["O", "4e", 0.1957, 0.2374, 0.4656], ["O", "4e", 0.2741, 0.6752, 0.0078], ["O", "4e", 0.2918, 0.0704, 0.0624], ["O", "4e", 0.2955, 0.096, 0.3526], ["O", "4e", 0.3342, 0.0509, 0.5429], ["O", "4e", 0.444, 0.7037, 0.2316], ["O", "4e", 0.4765, 0.1083, 0.9174], ["O", "4e", 0.4961, 0.5248, 0.7476]], "relaxed_in": "r²SCAN", "starting_structure": "a calculated one from the Materials Project"}, "values": {"host_band_gap_eV": 3.35, "stable_charges": [1, 0, -1], "transition_levels": [{"charges": "+1/0", "above_valence_band_eV": null, "below_conduction_band_eV": null}, {"charges": "0/-1", "above_valence_band_eV": 1.21, "below_conduction_band_eV": 2.15}]}, "ground_state": {"method": "r²SCAN", "program": "our DFT code", "energy_above_hull_meV_per_atom": 0, "magnetic_order": "none"}, "notes_on_the_results": {"notes": ["VASP then ran HSE06 on four of the defect's structures and on the perfect cell, with the atoms held. Those are the states that were stable in r²SCAN or might become so, and the hybrid hasn't tested any other charge. The valence-band top is the perfect cell's highest level, moved by r²SCAN's step from its k-point to the true top, and the gap of 3.4 eV is HSE06's by our DFT code.", "As the Fermi level rises through the gap, the defect's charge goes from +1 to 0, then −1. (0/−1) lies 1.21 eV above the valence-band top and 2.15 eV below the conduction-band bottom.", "At a charge of −1, it has 1 Mo at 1.71 Å, where O had 1 Mo at 1.74 Å. At a charge of 0, with one unpaired electron and 76% of the atoms' spin on one N, one Ag and one O, it has 1 Mo at 1.78 Å and 1 Ag at 2.08 Å, where O had 1 Mo at 1.74 Å, and one Ag atom has moved 0.9 Å off its site. At a charge of +1, with two unpaired electrons and 66% of the atoms' spin on one N and one Ag, it has 1 Mo at 1.90 Å and 2 Ag at 2.08 to 2.16 Å, where O had 1 Mo at 1.74 Å.", "Where a closed shell's last filled and first empty orbitals lay close in energy and were at least partly localised, our DFT code relaxed it in r²SCAN both without spin and as a triplet. For the charge of +1, where they lay 0.18 eV apart, the triplet was then relaxed in VASP too, and there it lies 0.26 eV lower than the closed shell, and so takes its place. Our DFT code then ran HSE06 on both spins, each held at its own structure in r²SCAN. The higher spin's energy is VASP's for the closed shell plus our DFT code's difference, and its atoms' spins are our DFT code's, by Hirshfeld's partition. In HSE06 the triplet at +1 is 0.56 eV lower than the closed shell, and takes its place. No state with opposed spins and no net moment was sought.", "At a charge of −1, HSE06 leaves a force of 1.3 eV/Å, net of any in the perfect cell, on an atom, so that state might gain up to some tenths of an eV by relaxing.", "Each charge's spin was chosen at a k-point that splits degenerate levels, and in PBEsol unless another came close there or a triplet was run as above, so a higher one may be the true one. Only the nearest neighbours are listed, so longer bonds may be left out.", "With two or more holes, this defect may have a lower structure than the search found, since the atoms around it can then bond or move in more ways than were tried. So the values that this is likeliest to change aren't given, and the others are for the structures that were found."]}, "run_times": {"this_property": ["Our DFT code, r²SCAN single point (72 atoms, 12 k-points): 20 s on 16 vCPUs (Intel Xeon).", "Our DFT code, HSE06 single point with band energies (72 atoms, 6 k-points, bands at 1 k-point): 4.4 min on 32 vCPUs (Intel Xeon).", "Our DFT code, r²SCAN single point with band energies (72 atoms, 24 k-points, bands at 4 k-points): 16 s on 16 vCPUs (AMD EPYC).", "Our DFT code, r²SCAN DFPT Γ-point phonons, permittivity and Born charges with their ground state (72 atoms, 20 k-points, further k-points of its own for the field's response): 19 min on 16 vCPUs (Intel Xeon).", "pydefect, finite-size charge corrections, 24 runs: 2 to 4 s each on 4 vCPUs, summing to 55 s.", "Our DFT code, r²SCAN relaxation of a supercell's atoms, to compare its spins (144 atoms, 1 k-point, 3 steps): 8.1 min on 4 vCPUs (Intel Xeon).", "Our DFT code, r²SCAN relaxation of a supercell's atoms, to compare its spins (144 atoms, 1 k-point, spin-polarised, 8 steps): 5.2 min on 16 vCPUs (Intel Xeon).", "Our DFT code, HSE06 single point of a supercell, to compare its spins (144 atoms, 1 k-point): 23 min on 4 vCPUs (Intel Xeon).", "Our DFT code, HSE06 single point of a supercell, to compare its spins (144 atoms, 1 k-point, spin-polarised): 6.4 min on 16 vCPUs (Intel Xeon).", "Its runs, timed or not, include those on the perfect crystal, and the semilocal search for the defect's structures."]}}